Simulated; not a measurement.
{"formula": "Mg8PtSn2", "space_group": "Immm", "property": "optical response and colour of a metal", "method": {"name": "r²SCAN", "program": "dft", "known_error": "In our tests on 21 metals, its reflectance near 633 nm missed the measured one by 4 percentage points in the median, but by 19 to 28 in copper, TiN and AuAl₂, and in an earlier test by 38 in VN."}, "notes": ["The spectrum is that of independent particles, without local fields or spin–orbit coupling. The free electrons' damping isn't calculated, but taken as 0.1 eV. The transitions between bands are smeared by 0.1 eV, and their lifetimes, which would smooth peaks and dips, are left out.", "A reflectance is a flat surface's at normal incidence, and the colour is that of its mirror reflection in daylight. They and ε are means over polarisations. The film is free-standing and has that mean ε, and the sunlight is AM1.5G. The sphere is far smaller than the wavelength, and a value for a range is a mean over photon energy.", "The lowest plasmon is taken as the first energy at which ε₁ rises through zero with an ε₂ under 2, or under 5 if that zero is sharp. The strongest peak of energy loss can lie far higher. Over 8 eV ε₁ often grazes zero, so the plasmon can be many eV wide, and another zero could have counted. Its energy hasn't been tested against measurement."], "caution": "The crystal's structure or ground state is in some doubt; see the notes after the results.", "structure": {"cell": {"a": 4.843, "b": 6.732, "c": 14.44}, "sites": [["Mg", "4g", 0, 0.2261, 0], ["Mg", "4i", 0, 0, 0.1801], ["Mg", "8l", 0, 0.2438, 0.3657], ["Pt", "2b", 0, 0.5, 0.5], ["Sn", "4j", 0.5, 0, 0.3209]], "relaxed_in": "r²SCAN", "starting_structure": "a calculated one from the Alexandria database"}, "values": {"unscreened_plasma_energy_of_free_electrons_eV": 4.19, "least_unscreened_plasma_energy_over_polarisations_eV": 3.54, "polarisation_of_plasmon_and_onset": "along a", "lowest_plasmon_eV": 12.34, "interband_onset_eV": null, "reflectance_percent": {"450 nm": 71, "550 nm": 70, "633 nm": 66, "650 nm": 66}, "permittivity_at_633_nm": {"ε1": -3.0, "ε2": 43}, "interband_ε2": {"0.5 eV": 30, "0.75 eV": 26, "1 eV": 23, "1.25 eV": 25, "1.5 eV": 38, "2 eV": 42, "3 eV": 14, "5 eV": 3.4}, "plasmonic_quality_−ε1/ε2_at_633_nm": 0.07, "colour_CIELAB": {"L*": 87, "a*": -2, "b*": -1, "C*": 3}, "sunlight_absorbed_by_an_opaque_piece_percent": 35, "daylight_through_a_10_nm_film_percent": 10, "width_of_hyperbolic_range_eV": 0.0, "absorption_of_a_small_sphere_in_water_um2_per_um3": {"400 to 700 nm": 8.8, "700 to 1350 nm": 3.5}, "mean_interband_ε2_from_800_to_2500_nm": 27}, "ground_state": {"method": "r²SCAN", "program": "dft", "energy_above_hull_meV_per_atom": 67, "magnetic_order": "none"}, "notes_on_the_results": {"notes": ["The free electrons' plasma energy is 4.19 eV (5.0 along a, 3.9 along b and 3.5 along c). The plasmon is given for light polarised along a, where the crystal conducts best. That polarisation's ε₁ first rises through zero at 1.14 eV, but with an ε₂ of 21 that is too damped to count as a plasmon. The lowest zero that is sharp, or has little loss, is the plasmon at 12.34 eV.", "Up to 8 eV, the mean ε₂ of the transitions between bands has a local peak of 45 at 1.8 eV. For light polarised along a, the ε₂ of the transitions between bands is already over 1 at 0.3 eV, the lowest energy that is looked at, so no onset is given. A clear window, in which it stays under 1 just above the plasmon, is looked for only where the plasmon lies under 5 eV.", "At 633 nm, by axis, ε is 7.2 + 41i along a, −11 + 49i along b and −4.6 + 38i along c. Depending on the polarisation, it reflects 62% along a, 71% along b and 66% along c, a contrast of 8 points by the unrounded values.", "The absorption of a small sphere of it in water has no strong, clear peak between 0.5 and 5 eV, but rises to 113 μm² per μm³ by 5 eV. The sphere's plasmon needs ε₁ near −3.5 and a small ε₂.", "From 0.71 eV to 1.13 eV, ε₁ is negative for one polarisation and positive for another, and that is the widest of several such stretches. But to count as hyperbolic it has to be larger in size than ε₂ in both, and no such range is 0.05 eV wide. Within that stretch it comes nearest at 0.95 eV, where ε is −13 + 24i along a, 10 + 26i along b and 14 + 26i along c.", "The remaining notes are on the crystal's structure and ground state.", "The crystal's relaxation moved far from the starting structure.", "The crystal's relaxation began in space group C2/m with 11 atoms in the primitive cell, and ended within 0.03 Å of the higher symmetry of space group Immm."]}, "run_times": {"this_property": ["r²SCAN single point with independent-particle optics (11 atoms, 243 k-points, 136 bands, k·p interpolation between the k-points): 42 s on 16 vCPUs (AMD EPYC)."]}}